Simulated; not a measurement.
{"property": "the formation energy and dipole of a step, from a vicinal face", "crystal": "fcc Co", "terrace": "(111)", "step": "the B step (close-packed, with a triangular microfacet)", "vicinal_face": "(553)", "PBEsol_sizes_ang": {"terraces' width": 9.19, "step's period": 2.45, "step's height": 2.0}, "series": ["The B step (close-packed, with a triangular microfacet) on fcc Co(111), by the terraces' width", "The B step (close-packed, with a triangular microfacet) between (111) terraces, on the (553) faces of fcc crystals, by the crystal"], "method": "Plane-wave PAW DFT in VASP 6.6.1, in r²SCAN+rVV10, PBEsol, RPBE and LDA, with the dataset Co (made for PBE), a cutoff of 400 eV and 0.3 eV of first-order Methfessel–Paxton smearing, from which the energies are extrapolated to none. In rVV10, b is 11.95. PBEsol relaxed the atoms, keeping their symmetry, until no force passed 0.009 eV/Å, with rough real-space projectors and 39 k-points in the whole zone. Each method's energy is a single point on that structure, stretched to the method's own bulk lattice, on 168 k-points in PBEsol and as dense a mesh in the others. Each slab's energy includes a small correction for the truncation of its Ewald sum. The runs began ferromagnetic, with collinear spins. There is no spin–orbit, zero-point or thermal term. No reconstruction was tried, though some real faces and edges have one.", "definitions": "A vicinal face is a regular staircase of terraces and steps, each one layer high. The step's energy is the face's energy less that of its terraces, for each period or length of step, so it includes the steps' interaction at this spacing. The terraces' part is read from a straight line through the energies of relaxed flat slabs of 4 to 13 layers, whose single points have 2025 k-points, at as many Co atoms for the area projected on the terrace. That fit, and the mean that gives the terrace's work function, weight the thicker slabs more. The dipole is the fall in the work function from the flat terrace's, times the face's area for each period of step and the vacuum's permittivity, and is positive with its positive end outward. Each slab was cut from the bulk crystal with a centre of inversion, so that its two faces are alike, and no atom is held. Lengths are in Å, and atoms are listed from the outermost in. Neighbours are those within 2.94 Å as cut. An atom's move and the mean change in its distances to them are from the slab as cut. Its d centre is the mean energy of its filled d states, relative to the Fermi level. Its moment is that within its PAW sphere.", "known_errors": "This method missed our check against 13 measured step energies, some of which are free energies at high temperature. r²SCAN+rVV10's median error was 17% (PBEsol 11%, LDA 14%, RPBE 41%), within our mark of 20%, but only 61% of clearly different pairs came in the right order, where we asked for 80%. Its eight values on Cu, Ag, Pt and Pb were all within 20%, and two on TiN(100) within 31%. On Nb(110) it was five times the measured value, whose surface probably held oxygen. Its dipoles were 28% under the measured one on Cu(111), and 76% under on Pt(111). In PBEsol tests, steps' energies on Cu(111), Cu(100), Ru(0001), Mo(110) and Ir(111) stayed within ±1.5% in slabs 16 to 24 Å thick. Al's were up to 17% higher at 18 Å than at 24 Å with a denser k-mesh and wider smearing, and their dipoles were up to 3.5 times as large, or of the other sign. From 24 to 36 Å, four of Al's then stayed within ±3%, though their dipoles still moved by 10 to 28%. One on Ir(110) varied by ±9% from 18 to 30 Å, one on Pb(100) by ±10% from 18 to 24 Å, and one on Pb(111) by ±13% from 18 to 36 Å. On wide terraces of Cu and Ag, a k-mesh 1.7 times as dense each way moved them by 1 to 3%. Relaxing in each method moved those on Cu, Ru, Mo and TiN(100) by at most 0.5%. None of 13 steps found a lower structure when shaken in a cell twice as long. For cobalt, r²SCAN+rVV10 may be unreliable. Unlike PBEsol, RPBE and the LDA, it puts the fcc crystal below the hcp one in our runs, and its energies of steps on fcc Co(100) are 53 to 71% above PBEsol's.", "step_energy_meV_per_period": {"r²SCAN+rVV10": 434, "PBEsol": 467, "RPBE": 375, "LDA": 498}, "step_energy_meV_per_ang": {"r²SCAN+rVV10": 175.0, "PBEsol": 190.9, "RPBE": 149.2, "LDA": 205.4}, "agreement": "The methods agree on its sign, and their range is 28% of their mean.", "changes_in_PBEsol's_energy_per_period_in_numerical_checks": {"a slab about 13 Å thick in place of 18": "-1 meV (0%)", "a k-mesh about 1.25 times as coarse each way": "+0 meV (0%)", "the two flat slabs of the nearest thicknesses in place of the line through all": "-4 meV (1%)"}, "vicinal_face's_surface_energy_J_per_m2": {"r²SCAN+rVV10": 2.931, "PBEsol": 2.725, "RPBE": 2.042, "LDA": 2.975}, "vicinal_face's_work_function_eV": {"r²SCAN+rVV10": 4.85, "RPBE": 4.51, "LDA": 5.12}, "step_dipole_debye_per_period": {"r²SCAN+rVV10": 0.213, "RPBE": 0.198, "LDA": 0.192}, "left_out": "That work function and the dipole aren't given in PBEsol, where the runs met their tolerance on the energy before the densities had settled enough for those.", "in_PBEsol": {"missing_neighbours_per_period_beyond_the_terraces'": 2.0, "estimate_from_the_terrace's_energy_and_square_roots_of_neighbour_counts_meV_per_period": 595, "fall_in_the_step's_energy_by_relaxation_meV_per_period": 37, "slab": {"face": "(553)", "atoms": {"Co": 39}, "thickness_in_the_terrace's_layers": 9.0, "cell_ang": [[2.448, 0.0, 0.0], [1.224, 9.403, 0.0], [0.0, 0.0, 29.1]], "upper_face's_atoms_that_lack_neighbours": ["Co at 1.22 1.70 23.01; 7 neighbours; moved by +0.00 -0.06 -0.11; bonds -2.2%; d centre -2.00 eV; 1.80 μB", "Co at 1.22 9.07 22.61; 9 neighbours; moved by +0.00 -0.01 -0.05; bonds -1.2%; d centre -2.08 eV; 1.70 μB", "Co at 2.45 7.02 22.16; 9 neighbours; moved by +0.00 +0.01 -0.05; bonds -0.9%; d centre -2.08 eV; 1.70 μB", "Co at 1.22 4.95 21.74; 9 neighbours; moved by +0.00 +0.01 -0.02; bonds -0.8%; d centre -2.10 eV; 1.73 μB", "Co at 2.45 2.89 21.36; 11 neighbours; moved by +0.00 +0.03 +0.05; bonds -0.3%; d centre -2.21 eV; 1.60 μB"]}}, "terrace's_surface_energy_J_per_m2": {"r²SCAN+rVV10": 2.698, "PBEsol": 2.455, "RPBE": 1.836, "LDA": 2.682}, "terrace's_work_function_eV": {"r²SCAN+rVV10": 5.19, "PBEsol": 5.17, "RPBE": 4.81, "LDA": 5.44}, "bulk_lattices_ang": {"r²SCAN+rVV10": {"a": 3.503}, "PBEsol": {"a": 3.462}, "RPBE": {"a": 3.552}, "LDA": {"a": 3.426}}, "bulk_moments_muB": {"r²SCAN+rVV10": 1.88, "PBEsol": 1.62, "RPBE": 1.7, "LDA": 1.53}, "run_times": ["r²SCAN+rVV10 fit of a bulk lattice, in VASP (1 atoms): 258 s on 16 vCPUs (AMD EPYC).", "PBEsol fit of a bulk lattice, in VASP (1 atoms): 46 s on 16 vCPUs (Intel Xeon).", "RPBE fit of a bulk lattice, in VASP (1 atoms): 104 s on 16 vCPUs (AMD EPYC).", "LDA fit of a bulk lattice, in VASP (1 atoms): 99 s on 16 vCPUs (AMD EPYC).", "PBEsol relaxation of a slab, in VASP (39 atoms): 1,306 s on 32 vCPUs (Intel Xeon).", "r²SCAN+rVV10 single point of a slab, in VASP (39 atoms): 6,510 s on 32 vCPUs (Intel Xeon).", "PBEsol relaxation of a slab, in VASP, 11 runs (4 to 28 atoms): 166 to 1,307 s each on 16 vCPUs (AMD EPYC, Intel Xeon).", "r²SCAN+rVV10 single point of a slab, in VASP, 12 runs (4 to 13 atoms): 410 to 7,332 s each on 16 vCPUs (AMD EPYC, Intel Xeon).", "PBEsol single point of a slab, in VASP, 2 runs (39 atoms): 1,746 to 3,636 s each on 32 vCPUs (AMD EPYC).", "PBEsol single point of a slab, in VASP, 13 runs (4 to 28 atoms): 155 to 4,408 s each on 16 vCPUs (AMD EPYC, Intel Xeon).", "RPBE single point of a slab, in VASP (39 atoms): 3,013 s on 32 vCPUs (AMD EPYC).", "RPBE single point of a slab, in VASP, 11 runs (4 to 13 atoms): 95 to 1,761 s each on 16 vCPUs (AMD EPYC, Intel Xeon).", "LDA single point of a slab, in VASP (39 atoms): 3,776 s on 32 vCPUs (AMD EPYC).", "LDA single point of a slab, in VASP, 13 runs (4 to 13 atoms): 125 to 2,178 s each on 16 vCPUs (AMD EPYC, Intel Xeon)."]}